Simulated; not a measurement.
{"formula": "Yb4As3", "space_group": "I-43d", "property": "Bader charges", "method": {"name": "r²SCAN+rVV10, with Bader's analysis of the density", "program": "our DFT code", "known_error": "In our tests on over 100 crystals, our DFT code's and VASP's mean charges of an element differed by 0.01 e in the median, and by about 0.3 e at most, in perchlorates, where our DFT code's match a calculation with all the electrons."}, "notes": ["A Bader charge is not an oxidation state: in a salt it's usually smaller, and in an alloy it also counts how the atoms share the space.", "Our own script averages the atoms' charges, and gives any maximum of the density on a bond between two like atoms of a non-metal or metalloid to those atoms.", "Electrons between the atoms, as in an electride, count as an atom's unless the density has a maximum there.", "The values leave out spin–orbit coupling.", "The remaining notes are on the crystal's structure and ground state.", "r²SCAN binds trivalent Yb too weakly, by about 0.6 eV for each Yb atom beyond its usual error, and divalent YbCl₂ by 0.4, in our tests against measurement."], "caution": "The crystal's structure or ground state is in some doubt; see the notes after the results.", "values": {"mean_charges_e": {"Yb": 1.41, "As": -1.88}, "mean_basin_volumes_Å3": {"Yb": 16.8, "As": 32.5}}, "structure": {"cell": {"a": 8.698}, "sites": [["Yb", "16c", 0.0684, 0.0684, 0.0684], ["As", "12a", 0.375, 0, 0.25]], "relaxed_in": "r²SCAN+rVV10", "starting_structure": "a calculated one from the Materials Project"}, "ground_state": {"method": "r²SCAN+rVV10", "program": "our DFT code", "energy_above_hull_meV_per_atom": 0, "magnetic_order": "ferromagnetic", "kind_of_order_is_decided_in_this_method": false}, "notes_on_the_results": {"notes": ["The remaining notes are on the crystal's structure and ground state.", "The magnetic order is undecided, since the lowest states are too close to rank with confidence. DFT often gives a metal weak moments that the real one lacks, so this one's may not be real.", "r²SCAN puts ytterbium's filled 4f states too high, which often closes a gap, and then makes its magnetic order unreliable. In that functional the crystal's electrons nearly fill whole bands, so the real one may well be a semiconductor.", "Spin–orbit coupling takes the ground state's density of states at the Fermi level from 2.07 to 5.44 per eV per atom. So large a change may come from a sharp peak, and is then unreliable.", "Spin–orbit coupling takes the ground state's largest spin moment from 0.24 to 0.13 μB.", "Its moment on Yb probably comes from its 4f states lying too high, since divalent Yb has none."]}, "run_times": {"this_property": ["Our DFT code, r²SCAN+rVV10 single point with Bader charges, with its SCF unconverged (14 atoms, 256 k-points, spin-polarised): 9.0 min on 16 vCPUs (AMD EPYC).", "Our DFT code, r²SCAN+rVV10 single point with Bader charges (14 atoms, 256 k-points, spin-polarised): 18 min on 16 vCPUs (AMD EPYC).", "Together these used 7.2 vCPU-hours."]}}